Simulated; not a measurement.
{"formula": "Ag2In2Se3S", "space_group": "C2", "property": "point defect", "of": {"defect": "F on Se's site", "site": ["Se", "2a", 0, 0.7637, 0]}, "method": {"name": "r²SCAN+rVV10 supercell at one k-point, searched from several starting structures in PBEsol, corrected for its size, and set against HSE06's band edges", "program": "VASP 6.6.1, with our DFT code for the band edges and the permittivity, and pydefect 0.10.1 for the correction", "known_error": "Twenty donors' levels were 0.15 eV from measured ones on average, but the seven deeper than 0.1 eV were 0.4 off and the worst 1.4; formation energies were 0.5 eV off for Schottky and Frenkel pairs, nearly all in halides, and a like calculation of neutral oxygen vacancies was 0.8 eV off."}, "notes": ["F₂ is taken as no richer than at 1000 K and 1 bar, and all else is at 0 K.", "Only the nearest neighbours are listed, so longer bonds may be left out.", "The remaining notes are on the crystal's structure and ground state.", "r²SCAN+rVV10 puts Cu's and Ag's filled d levels too high, so such a compound's gap is typically 0.6 to 1.1 eV too narrow, and can close."], "caution": "Some of these results are doubtful; see the notes after them.", "values": {"host_band_gap_eV": 1.17, "stable_charges": [1, 0], "transition_levels": [{"charges": "+1/0", "above_valence_band_eV": 1.15, "below_conduction_band_eV": 0.01, "kind": "shallow donor"}], "formation_energy_with_fermi_level_at_valence_band_top_eV": {"+1": 0.49, "0": 1.65, "-1": 2.87}, "formation_energy_with_fermi_level_in_mid_gap_eV": 1.08, "growth_for_these_energies": {"favours_the_defect": "most", "chemical_potentials_from_elements_at_0_K_eV": {"F": -3.36, "Se": -0.37}, "in_equilibrium_with": ["elemental Ag", "solid AgIn₅S₈ from the Materials Project", "solid AgInSe₂ from the Materials Project", "solid InF₃ from the Materials Project"]}}, "structure": {"cell": {"a": 13.032, "b": 6.131, "c": 5.966, "beta": 117.44}, "sites": [["Ag", "4c", 0.1118, 0, 0.8065], ["In", "4c", 0.1266, 0.5084, 0.3721], ["Se", "2a", 0, 0.7637, 0], ["Se", "4c", 0.2403, 0.2386, 0.2365], ["S", "2b", 0, 0.292, 0.5]], "relaxed_in": "r²SCAN+rVV10", "starting_structure": "a calculated one, made by putting other elements into a structure from the Materials Project or the Crystallography Open Database and relaxing it with the learned potential PET-OMat"}, "ground_state": {"method": "r²SCAN+rVV10", "program": "our DFT code", "energy_above_hull_meV_per_atom": 2, "magnetic_order": "none"}, "notes_on_the_results": {"notes": ["Charges from +1 to −1 were calculated, in a supercell of 48 atoms whose images lie 11.3 Å apart. There, at one mean-value k-point, away from Γ, VASP relaxed ten defect structures with PBEsol, and then, with r²SCAN+rVV10, the best at each charge that the defect held. A relaxation stops, often at its first step in the second functional, once it is predicted to gain under 4 meV more in the first or 8 meV in the second, and that gain is counted. One that runs out of steps may have up to 50 meV left. The size correction (after Kumagai and Oba) uses a static permittivity of 10.5 to 11.5 by axis. Of two sites it is on the one that is lowest at a charge of +1, by 0.05 eV in PBEsol. Its other charges were started only there, and on another site its levels may differ.", "Aligned by the mean electrostatic potential, HSE06's valence-band top lies 0.36 eV below r²SCAN+rVV10's, and its conduction-band bottom 0.22 eV above r²SCAN+rVV10's, whose gap is 0.59 eV with the supercell's settings. Unless it is said below, a deep level stays put while those edges move, so its depth changes by that edge's shift.", "The level (+1/0) is shallow: no deeper state of its electron was found by a search that began in PBEsol, and a hydrogen-like model with a calculated band mass of 0.12 free-electron masses binds it by roughly 0.013 eV. No negative state was found to be stable in the gap (though the crossing (+1/−1) lies only 0.02 eV inside the conduction band).", "At a charge of +1, it has 2 In at 2.16 Å, where Se had 2 In at 2.59 Å and 2 Ag at 2.67 Å (of which 2 Ag are now 3.72 to 3.78 Å away), and lies 0.9 Å off the site.", "At a charge of −1 it or the atoms near it can rearrange, but the best such structure that was found misses being stable by 0.06 eV where it comes nearest: it has 1 In at 2.17 Å and 2 Ag at 2.44 to 2.48 Å, where Se had 2 In at 2.59 Å and 2 Ag at 2.67 Å (of which 1 In is now 3.20 Å away), and lies 1.0 Å off the site, and 2 In atoms have moved 0.6 to 0.7 Å towards the defect's site.", "These energies put the crystal 2 meV per atom above its competing phases of other formulas, which is within the functional's error, so it is taken as level with them, which narrows the chemical potentials' range or fixes them."]}, "run_times": {"this_property": ["Our DFT code, r²SCAN single point, 2 runs (8 atoms): 6 s (50 k-points) and 24 s (200 k-points) on 4 vCPUs (AMD EPYC).", "Our DFT code, r²SCAN single point with band energies (8 atoms, 135 k-points, bands at 179 k-points): 15 s on 16 vCPUs (AMD EPYC).", "Our DFT code, r²SCAN single point with band energies, 2 runs (8 atoms): 18 s (135 k-points, bands at 5 k-points) and 23 s (5×5×5 k-mesh, bands at 4 k-points) on 4 vCPUs (AMD EPYC).", "Our DFT code, HSE06 single point (8 atoms, 75 k-points): 78 s on 16 vCPUs (AMD EPYC).", "Our DFT code, r²SCAN DFPT Γ-point phonons, permittivity and Born charges with their ground state (8 atoms, 200 k-points, further k-points of its own for the field's response): 2.3 min on 16 vCPUs (AMD EPYC).", "pydefect, finite-size charge corrections, 9 runs: 2 to 3 s each on 4 vCPUs (AMD EPYC), summing to 26 s.", "Its runs, timed or not, include those on the perfect crystal, and any on an element, but not those behind its hull of competing phases."]}}